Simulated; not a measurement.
{"formula": "Tl3Sc2CrTe6", "space_group": "C2/m", "property": "relaxed structure and formation energy", "method": {"name": "r²SCAN+rVV10", "program": "our DFT code"}, "notes": ["A learned potential took the relaxation's first steps, and DFT finished it. No distortion of lower symmetry was looked for, except any that an order of spins or orbitals brings, so the crystal may be unstable against one.", "The values with spin–orbit coupling rest on a further run, with no atom moved and the spins started along c. All the others leave it out. In our tests on six compounds, our DFT code and VASP differed by 0.01 eV per atom on average in the coupling's effect on the formation energy.", "The hull is built from a list of measured and predicted phases of these elements, in the same method. Most of those were relaxed by a learned potential and then loosely by DFT, which in a few left the potential's cell as it was.", "In our tests the cohesive energies of 22 transition metals missed by 0.4 eV per atom on average, and a compound carries its elements' errors in proportion.", "Without spin–orbit coupling, which lowers free atoms of Tl, Pb, Bi and Po, the cohesive energy is too high.", "The states at the Fermi level are averaged over about 0.1 eV.", "A label such as Tl1 counts that element's sites, in the structure's order.", "Our list of phases has no other structure of this formula, so none was compared.", "r²SCAN+rVV10 can give a metal moments that are too large, or that the real one lacks, and can choose the wrong order."], "values": {"formation_energy_eV_per_atom": -0.84, "energy_above_hull_meV_per_atom": 23, "cohesive_energy_eV_per_atom": 3.69, "band_gap_eV": 0.0, "states_at_fermi_level_per_eV_per_atom": 0.11, "unenhanced_sommerfeld_coefficient_mJ_per_K2_per_mol_of_atoms": 0.26, "density_g_per_cm3": 6.97, "volume_Å3_per_atom": 30.17, "magnetic_order": "ferromagnetic", "kind_of_order_is_decided_in_this_method": true, "net_moment_μB_per_formula_unit": 3.07, "formation_energy_with_spin_orbit_eV_per_atom": -0.804, "band_gap_with_spin_orbit_eV": 0.0, "states_at_fermi_level_with_spin_orbit_per_eV_per_atom": 0.13, "dimensions_of_bonding": 3, "is_polar": false, "nearest_neighbours_Å": {"Cr–Te": 2.8, "Sc–Te": 2.93, "Tl–Te": 3.38}, "neighbours": {"Tl1": "6 Te (4 at 3.38 and 2 at 3.44 Å) [TlTe₆ octahedron, angles 73 to 107°]", "Tl2": "6 Te (2 at 3.38, 2 at 3.40 and 2 at 3.43 Å) [TlTe₆ octahedron, angles 73 to 106°]", "Sc": "6 Te (4 at 2.93 and 2 at 2.94 Å) [ScTe₆ octahedron, angles 84 to 93°]", "Cr": "6 Te (4 at 2.80 and 2 at 2.84 Å) [CrTe₆ octahedron]", "Te1": "1 Cr at 2.84 Å, 2 Sc at 2.94 Å and 3 Tl (2 at 3.40 and 1 at 3.44 Å)", "Te2": "1 Cr at 2.80 Å, 2 Sc at 2.93 Å and 3 Tl (2 at 3.38 and 1 at 3.43 Å)"}, "lowest_mixture_of_other_formulas": [{"formula": "TlScTe2", "space_group": "R-3m", "share_of_atoms": 0.667, "formation_energy_eV_per_atom": -1.079, "structure_is_from": "the Materials Project"}, {"formula": "TlCrTe2", "space_group": "P-3m1", "share_of_atoms": 0.333, "formation_energy_eV_per_atom": -0.432, "structure_is_from": "the Materials Project"}], "energy_above_that_mixture_meV_per_atom": 23}, "structure": {"cell": {"a": 7.241, "b": 12.54, "c": 8.333, "beta": 106.86}, "sites": [["Tl", "2a", 0, 0, 0], ["Tl", "4g", 0, 0.326, 0], ["Sc", "4h", 0, 0.1656, 0.5], ["Cr", "2d", 0, 0.5, 0.5], ["Te", "4i", 0.2476, 0, 0.7046], ["Te", "8j", 0.2253, 0.3399, 0.6973]], "relaxed_in": "r²SCAN+rVV10", "before_relaxation": {"source": "a calculated one from the Alexandria database", "space_group": "C2/m", "cell": {"a": 7.289, "b": 12.628, "c": 8.422, "beta": 106.77}, "sites": [["Tl", "2a", 0, 0, 0], ["Tl", "4g", 0, 0.3262, 0], ["Sc", "4h", 0, 0.1655, 0.5], ["Cr", "2d", 0, 0.5, 0.5], ["Te", "4i", 0.2483, 0, 0.7024], ["Te", "8j", 0.2236, 0.3406, 0.6949]]}}, "notes_on_the_results": {"notes": ["Through its 6 Te, each Tl shares edges with 6 Tl, 4 Sc and 2 Cr, and corners with 4 Sc and 2 Cr. Through its 6 Te, Sc shares edges with 6 Tl, 3 Sc and 3 Cr, and corners with 6 Tl. Through its 6 Te, Cr shares edges with 6 Tl and 6 Sc, and corners with 6 Tl.", "The formation energy is relative to hcp Tl, hcp Sc (ferromagnetic in r²SCAN+rVV10, unlike the real metal; the moments lower that metal by about 40 meV per Sc atom), antiferromagnetic bcc Cr and trigonal Te.", "It has no gap, as the valence and conduction bands overlap, by at least 0.56 eV.", "With spin–orbit coupling it has no gap, as the valence and conduction bands, of both spins together, overlap by at least 0.50 eV. Without it there is none, as they overlap by at least 0.50 eV. The two overlaps come from different k-points, so a change in them needn't all be the coupling's."], "on_the_method": {"known_error": "On compounds with a large volume per atom in our tests, it missed measured formation enthalpies by 0.06 eV per atom and volumes by 1.7% on average. Its competing phases and elements may have used any of our builds. Put on one zero, their energies agreed within 0.13 meV per atom in nine of ten, but about one magnetic run in fifty ended in another state."}}, "run_times": {"relaxation_and_ground_state": ["The learned potential PET-OMat, first guess at the structure, which DFT may not use (12 atoms): 7 s on 4 vCPUs (Intel Xeon).", "Our DFT code, r²SCAN+rVV10 single point (12 atoms, 24 k-points, spin-polarised): 18 s on 4 vCPUs (Intel Xeon).", "Our DFT code, r²SCAN+rVV10 single point, 12 runs (spin-polarised, light settings): from 8 s (12 atoms, 120 k-points) to 2.7 min (48 atoms, 40 k-points) on 16 vCPUs, summing to 7.4 min.", "Our DFT code, r²SCAN+rVV10 relaxation, 5 runs (spin-polarised): from 40 s (12 atoms, 100 k-points, 6 steps) to 3.9 min (48 atoms, 72 k-points, 4 steps) on 16 vCPUs (Intel Xeon), summing to 8.7 min.", "Our DFT code, r²SCAN+rVV10 single point with band energies, 2 runs (12 atoms, 288 k-points, spin-polarised): 67 s (bands at 196 k-points) and 70 s (bands at 37 k-points) on 16 vCPUs (Intel Xeon).", "Our DFT code, r²SCAN+rVV10 single point with density of states (12 atoms, 63 k-points, 504-point k-mesh for the density of states, spin-polarised): 37 s on 16 vCPUs (Intel Xeon).", "Our DFT code, r²SCAN+rVV10+SOC single point with density of states (12 atoms, 63 k-points, 504-point k-mesh for the density of states): 3.6 min on 16 vCPUs (Intel Xeon).", "Our DFT code, r²SCAN+rVV10+SOC single point with band energies (12 atoms, 63 k-points, bands at 17 k-points): 53 s on 16 vCPUs (Intel Xeon).", "Together these used 6.3 vCPU-hours."]}}